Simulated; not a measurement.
{"material": "amorphous Zr₅₁Si₄₉ oxynitride with 33% N", "nominal_atomic_percent": {"N": 20.85, "O": 42.34, "Si": 18.04, "Zr": 18.77}, "how_its_cells_were_made": "The learned potential PET-MAD-S 1.6 cooled 6 melts of about 98 atoms (starting temperature 3800 to 4400 K) at 84 to 97 K/ps, with its pressure corrected to DFT's, to 45% of their starting temperature, and then to 300 K in a few ps. VASP, in r²SCAN+rVV10 without spin, then relaxed each glass's atoms and volume at 0 K. Springs kept the hot anions from pairing. So fast a quench leaves more disorder than a real glass has, and the composition may really crystallise or unmix.", "cell": "Number 6 of 6. One cell's values scatter about the glass's.", "atoms_in_the_cell": {"N": 20, "O": 42, "Si": 18, "Zr": 18}, "structure": {"method": "A learned potential's quench, last relaxed in r²SCAN+rVV10 by our DFT code.", "cubic_cell_side_angstrom": 10.85, "positions_angstrom": {"N": [[7.93, 7.18, 2.63], [6.74, 4.15, 2.37], [10.49, 6.17, 8.93], [0.82, 1.58, 10.76], [1.49, 8.69, 3.93], [0.56, 9.08, 9.33], [1.9, 9.97, 0.85], [4.35, 8.77, 2.12], [5.14, 9.47, 7.56], [0.63, 0.65, 7.96], [5.06, 1.09, 9.09], [1.03, 4.65, 0.54], [2.4, 6.43, 5.2], [2.32, 9.52, 6.88], [8.23, 5.15, 4.48], [0.7, 1.02, 2.65], [0.03, 3.32, 9.19], [1.08, 3.46, 3.79], [9.47, 4.71, 2.05], [5.68, 3.22, 10.74]], "O": [[0.34, 2.97, 6.48], [5.86, 5.87, 8.84], [5.73, 7.07, 4.58], [8.46, 3.03, 0.42], [4.55, 5.45, 3.1], [2.74, 3.27, 9.78], [7.13, 0.46, 0.12], [1.19, 0.91, 5.32], [9.05, 1.13, 5.3], [8.87, 8.49, 9.01], [5.93, 0.86, 6.2], [3.14, 8.43, 9.73], [6.2, 3.37, 7.85], [7.39, 9.83, 5.69], [8.07, 4.22, 9.14], [2.32, 6.2, 2.22], [4.36, 0.3, 0.94], [10.07, 10.41, 0.73], [9.18, 1.11, 9.35], [2.86, 2.08, 7.1], [10.25, 5.74, 6.21], [1.26, 7.32, 0.24], [4.53, 4.75, 6.05], [5.57, 9.21, 10.17], [7.63, 8.82, 0.69], [3.59, 5.89, 10.79], [6.38, 2.94, 4.99], [5.99, 6.69, 0.63], [3.86, 2.28, 4.67], [3.94, 7.16, 7.28], [3.58, 3.14, 1.64], [3.22, 0.18, 3.09], [6.88, 10.29, 3.21], [2.38, 5.11, 7.6], [10.44, 6.51, 3.61], [8.65, 7.58, 5.43], [7.13, 10.58, 8.37], [8.57, 2.21, 3.03], [7.58, 5.6, 6.96], [10.78, 8.52, 7.1], [4.07, 8.92, 5.16], [8.52, 6.43, 0.05]], "Si": [[3.33, 5.8, 6.48], [8.68, 5.99, 5.85], [3.34, 10.08, 1.75], [6.46, 10.32, 6.87], [1.27, 3.24, 10.42], [7.52, 7.22, 1.0], [8.92, 5.92, 3.15], [10.3, 7.83, 8.67], [1.32, 1.71, 6.76], [10.73, 1.57, 9.25], [8.25, 3.45, 1.98], [1.75, 8.75, 10.49], [6.88, 4.82, 8.19], [0.94, 9.78, 7.82], [5.52, 10.35, 9.02], [0.61, 0.32, 1.12], [2.11, 6.01, 0.6], [3.82, 8.74, 6.79]], "Zr": [[7.08, 2.26, 9.7], [2.66, 2.26, 3.16], [6.08, 10.03, 1.35], [0.47, 4.71, 7.62], [3.71, 7.29, 3.61], [7.17, 8.34, 4.27], [6.14, 4.82, 4.31], [9.6, 4.88, 10.47], [8.7, 10.1, 10.21], [0.69, 5.0, 2.72], [5.13, 4.67, 1.25], [4.79, 7.26, 9.78], [10.51, 1.94, 4.08], [2.39, 10.17, 4.76], [4.71, 2.59, 6.47], [7.33, 1.15, 4.54], [0.61, 7.48, 5.21], [4.07, 2.03, 10.57]]}}, "density": {"method": "The volume that VASP's r²SCAN+rVV10 gave after the learned potential's quench.", "known_error": "It was 4% from the measured density (root mean square) in 45 oxide glasses and dense films.", "g_per_cm3": 4.03}, "thermal_conductivity": {"method": "Calculated by the harmonic theory of Allen and Feldman, in r²SCAN+rVV10 without spin, by our plane-wave PAW DFT code. That relaxed the cell's atoms again at its volume, to 0.003 eV/Å, and found its force constants by perturbation theory, at 500 eV and Γ. They were interpolated to 4×4×4 wavevectors, with the long-ranged forces of the Born charges. A mode's diffusivity sums its couplings to the others by the heat flux, and we gave that sum's delta function a Gaussian's standard deviation of 1.4 meV, which is four spacings of the lower half of the modes. The modes have Bose–Einstein statistics, and the structure is frozen at every temperature. Anharmonicity, the long free paths of sound waves, any electrons' heat and a film's interfaces are left out.", "known_error": "It usually reads low, and it failed its check on films. For about 55 bulk oxide glasses at room temperature, it gave a median 0.8 of the measured value, and 0.65 to 1.1 for eight in ten. About a quarter of those were measured as diffusivities, which we multiplied by our own heat capacities. For 19 oxide and nitride films the median was 0.8 too, but that range was 0.5 to 1.6, and it predicted the changes between one laboratory's films no better than assuming none. In–Zn and In–Ga–Zn oxides read 0.45 to 0.75, and no oxide of Hf or Zr could be checked. Other temperatures are nearly unchecked, and the cold values can be much lower still, as Si₃N₄'s was at 100 K.", "at_300_k_w_per_m_k": 0.818, "along_x_y_and_z_at_300_k_w_per_m_k": [0.736, 0.882, 0.835], "by_temperature_w_per_m_k": {"100 K": 0.404, "150 K": 0.563, "200 K": 0.675, "250 K": 0.757, "300 K": 0.818, "400 K": 0.899, "500 K": 0.948, "600 K": 0.979}}, "dielectric_response": {"method": "Perturbation theory in r²SCAN+rVV10 by our DFT code, on a shifted 2×2×2 mesh, with the ions' part from the harmonic modes at Γ. One soft mode can dominate that part in a cell.", "known_error": "These weren't themselves checked against measurements. In 356 oxide cells both constants were a median 2% above those of a method in VASP, whose static constant erred by about 25% against measured oxides. That one was 1.6 to 1.8 times too high for five of nine films with much La or Zr, and only 0.4 to 0.6 of the four highest measured constants, those of Nb₂O₅, SrTa₂O₆, LaLuO₃ and a bismuth borate.", "electronic_dielectric_constant": 4.07, "static_dielectric_constant": 13.1, "mean_born_charges_e": {"N": -2.61, "O": -2.27, "Si": 3.44, "Zr": 4.76}}, "run_times": ["r²SCAN+rVV10 relaxation, perturbation theory with a field and Allen–Feldman sums in our DFT code (98 atoms): 548 s on 16 vCPUs (AMD EPYC)."]}